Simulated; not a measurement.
{"formula": "Sr4CaO5", "space_group": "I4/m", "property": "point defect", "of": {"defect": "interstitial H"}, "method": {"name": "r²SCAN supercell at one k-point, searched from several starting structures in PBEsol, corrected for its size, and set against HSE06's band edges", "program": "VASP 6.6.1, with our DFT code for the band edges and the permittivity, and pydefect 0.10.1 for the correction", "known_error": "Hydrogen's levels were 0.07 eV from measured ones on average in eight semiconductors, though in wide gaps it came out deep where a shallow state is also seen; formation energies were 0.5 eV off for Schottky and Frenkel pairs, nearly all in halides, and a like calculation of neutral oxygen vacancies was 0.8 eV off."}, "notes": ["Charges from +1 to −1 were calculated, in a supercell of 50 atoms whose images lie 9.5 Å apart. There, at one mean-value k-point, away from Γ, VASP relaxed twelve defect structures with PBEsol, and then, with r²SCAN, the best at each charge that the defect held. A relaxation stops, often at its first step in the second functional, once it is predicted to gain under 4 meV more in the first or 8 meV in the second, and that gain is counted. One that runs out of steps may have up to 50 meV left. The size correction (after Kumagai and Oba) uses a static permittivity of 18 to 23 by axis.", "Only its likeliest places were calculated, so a lower one may have been missed. Only the nearest neighbours are listed, so longer bonds may be left out. HSE06 often makes so wide a gap too narrow, by a few tenths of an eV or, in the widest, by over 2 eV, so levels may lie further from one edge or both than is given, and one just inside the true gap may be missed. The edges' error also passes into the formation energies of charged states, and of those with a shallow or localised carrier.", "The remaining notes are on the crystal's structure and ground state.", "The gap in r²SCAN is typically 20 to 30% too narrow, by our tests."], "caution": "Some of these results are doubtful; see the notes after them.", "structure": {"cell": {"a": 8.044, "c": 5.101}, "sites": [["Sr", "8h", 0.2021, 0.3995, 0], ["Ca", "2a", 0, 0, 0], ["O", "2b", 0, 0, 0.5], ["O", "8h", 0.0952, 0.7102, 0]], "relaxed_in": "r²SCAN", "starting_structure": "a calculated one from the Alexandria database"}, "values": {"host_band_gap_eV": 4.89, "stable_charges": [1, -1], "transition_levels": [{"charges": "+1/-1", "above_valence_band_eV": 3.36, "below_conduction_band_eV": 1.53}], "formation_energy_with_fermi_level_at_valence_band_top_eV": {"+1": -1.33, "-1": 5.38}, "formation_energy_with_fermi_level_in_mid_gap_eV": 1.11, "growth_for_these_energies": {"favours_the_defect": "most", "chemical_potentials_from_elements_at_0_K_eV": {"H": -0.71}, "in_equilibrium_with": ["H₂ gas at 1000 K and 1 bar"]}}, "ground_state": {"method": "r²SCAN", "program": "our DFT code", "energy_above_hull_meV_per_atom": 20, "magnetic_order": "none"}, "notes_on_the_results": {"notes": ["Aligned by the mean electrostatic potential, HSE06's valence-band top lies 0.74 eV below r²SCAN's, and its conduction-band bottom 0.32 eV above r²SCAN's, whose gap is 3.83 eV with the supercell's settings. Unless it is said below, a deep level stays put while those edges move, so its depth changes by that edge's shift.", "The level (+1/−1) takes more than one electron at once (negative U), and there the charge 0 lies 0.57 eV higher with its electron self-trapped (and its self-interaction taken out).", "At a charge of +1, it has 1 O at 0.96 Å. At a charge of −1, it has 4 Sr at 2.16 to 2.18 Å and 4 O at 2.47 to 2.50 Å.", "These further numbers aren't settled. The distortion that traps the electron costs 2.33 eV, so that its light would peak at 1.60 eV.", "With the Fermi level at the valence-band top, the formation energy is 2.60 eV at a charge of 0. By these runs that charge is never stable.", "H₂ is taken as no richer than at 1000 K and 1 bar, and all else is at 0 K. Steam and hydrogen's other gaseous compounds are counted only as solids at 0 K, so in a crystal that hydrogen reduces easily the true formation energy is higher. With the Fermi level less than 1.33 eV above the valence-band top its energy is below zero, so it would form until it had pushed the Fermi level back."]}, "run_times": {"this_property": ["Our DFT code, r²SCAN single point (10 atoms, 48 k-points): 6 s on 4 vCPUs (AMD EPYC).", "Our DFT code, HSE06 single point with band energies (10 atoms, 45 k-points, bands at 2 k-points): 27 s on 16 vCPUs (AMD EPYC).", "Our DFT code, r²SCAN single point with band energies (10 atoms, 6×6×6 k-mesh, bands at 4 k-points): 10 s on 4 vCPUs (AMD EPYC).", "Our DFT code, r²SCAN DFPT Γ-point phonons, permittivity and Born charges with their ground state (10 atoms, 48 k-points, further k-points of its own for the field's response): 15 s on 16 vCPUs (AMD EPYC).", "pydefect, finite-size charge corrections, 18 runs: 2 to 4 s each on 4 vCPUs (AMD EPYC), summing to 48 s.", "Its runs, timed or not, include those on the perfect crystal, and any on an element, but not those behind its hull of competing phases."]}}